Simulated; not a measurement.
{"formula": "CaSn5", "space_group": "Cmmm", "property": "optical response and colour of a metal", "method": {"name": "r²SCAN", "program": "dft", "known_error": "In our tests on 21 metals, its reflectance near 633 nm missed the measured one by 4 percentage points in the median, but by 19 to 28 in copper, TiN and AuAl₂, and in an earlier test by 38 in VN."}, "notes": ["The spectrum is that of independent particles, without local fields or spin–orbit coupling. The free electrons' damping isn't calculated, but taken as 0.1 eV. The transitions between bands are smeared by 0.1 eV, and their lifetimes, which would smooth peaks and dips, are left out.", "A reflectance is a flat surface's at normal incidence, and the colour is that of its mirror reflection in daylight. They and ε are means over polarisations. The film is free-standing and has that mean ε, and the sunlight is AM1.5G. The sphere is far smaller than the wavelength, and a value for a range is a mean over photon energy.", "The lowest plasmon is taken as the first energy at which ε₁ rises through zero with an ε₂ under 2, or under 5 if that zero is sharp. The strongest peak of energy loss can lie far higher. Over 8 eV ε₁ often grazes zero, so the plasmon can be many eV wide, and another zero could have counted. Its energy hasn't been tested against measurement.", "The remaining notes are on the crystal's structure and ground state.", "r²SCAN puts grey tin, the reference for Sn, about 0.1 eV per atom too far below white tin, the metal (against the real difference in Mehl et al., arXiv:2010.07168). So a metal's formation energy can be about 0.1 eV too high for each Sn atom, as our fit to measured intermetallics also finds, with a wide scatter. That changes its energy above the hull only where elemental Sn is a competing phase."], "values": {"unscreened_plasma_energy_of_free_electrons_eV": 5.96, "least_unscreened_plasma_energy_over_polarisations_eV": 5.32, "polarisation_of_plasmon_and_onset": "along b", "lowest_plasmon_eV": 13.27, "interband_onset_eV": null, "reflectance_percent": {"450 nm": 73, "550 nm": 74, "633 nm": 77, "650 nm": 77}, "permittivity_at_633_nm": {"ε1": -21, "ε2": 20}, "interband_ε2": {"0.5 eV": 158, "0.75 eV": 101, "1 eV": 58, "1.25 eV": 46, "1.5 eV": 33, "2 eV": 19, "3 eV": 10, "5 eV": 3.7}, "plasmonic_quality_−ε1/ε2_at_633_nm": 1.1, "colour_CIELAB": {"L*": 89, "a*": 1, "b*": 2, "C*": 2}, "sunlight_absorbed_by_an_opaque_piece_percent": 21, "daylight_through_a_10_nm_film_percent": 19, "width_of_hyperbolic_range_eV": 0.0, "absorption_of_a_small_sphere_in_water_um2_per_um3": {"400 to 700 nm": 11, "700 to 1350 nm": 2.1}, "mean_interband_ε2_from_800_to_2500_nm": 74}, "structure": {"cell": {"a": 4.288, "b": 11.965, "c": 6.517}, "sites": [["Ca", "2a", 0, 0, 0], ["Sn", "2d", 0, 0, 0.5], ["Sn", "8n", 0, 0.3385, 0.2635]], "relaxed_in": "r²SCAN", "starting_structure": "a calculated one from the Alexandria database"}, "ground_state": {"method": "r²SCAN", "program": "dft", "energy_above_hull_meV_per_atom": 127, "magnetic_order": "none"}, "notes_on_the_results": {"notes": ["The free electrons' plasma energy is 5.96 eV (6.2 along a, 6.3 along b and 5.3 along c). The plasmon is given for light polarised along b, where the crystal conducts best. With the transitions between bands, the lowest plasmon lies at 13.27 eV, where that polarisation's ε₁ rises through zero and ε₂, with the free electrons' part, is 0.20.", "For light polarised along b, the ε₂ of the transitions between bands is already over 1 at 0.3 eV, the lowest energy that is looked at, so no onset is given. A clear window, in which it stays under 1 just above the plasmon, is looked for only where the plasmon lies under 5 eV.", "At 633 nm, depending on the polarisation, it reflects 74% along a, 80% along b and 77% along c, a contrast of 6 points.", "The absorption of a small sphere of it in water has no strong, clear peak between 0.5 and 5 eV, but rises to 122 μm² per μm³ by 5 eV. The sphere's plasmon needs ε₁ near −3.5 and a small ε₂.", "The remaining notes are on the crystal's structure and ground state.", "The crystal's relaxation began in space group C2/m with 6 atoms in the primitive cell, and ended within 0.03 Å of the higher symmetry of space group Cmmm."]}, "run_times": {"this_property": ["r²SCAN single point with independent-particle optics (6 atoms, 384 k-points, 92 bands, k·p interpolation between the k-points): 3.2 min on 4 vCPUs (Intel Xeon)."]}}